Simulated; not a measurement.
{"formula": "In2O3", "space_group": "Ia-3", "property": "point defect", "of": {"defect": "Be on In's site", "site": ["In", "24d", 0.2839, 0, 0.25]}, "method": {"name": "DD-RSH-CAM supercell at one k-point, with the atoms relaxed from where r²SCAN left them after a search in PBEsol, and corrected for its size, with r²SCAN's changes of energy in a larger supercell of 160 atoms", "program": "VASP 6.6.1, with our DFT code for the band gap and the permittivities, and pydefect 0.10.1 for the correction", "known_error": "Four deep acceptors' levels were 0.4 to 1.2 eV deeper than measured; those tests had no larger supercell and no relaxation in the hybrid. This method failed a later check on impurities of many sorts, though it would have passed without the cases in Ge. It missed 6 of 24 measured levels, and we allowed at most a fifth. With each missed one put at a band edge, it was off by 19% of the gap on average, and a guess of mid-gap by 28%. That leaves out 82 more, which it hadn't settled or hadn't been run for. Of the 17 in hosts other than Ge it missed 3, and was off by 14%, against that guess's 25%."}, "notes": ["The remaining notes are on the crystal's structure and ground state.", "The gap of an oxide of Zn, Cd, In or tetravalent Sn in r²SCAN is often half the real one."], "caution": "Some of these results are doubtful; see the notes after them.", "values": {"host_band_gap_eV": 3.7, "stable_charges": [3, 2, 1, -1], "transition_levels": [{"charges": "+3/+2", "above_valence_band_eV": 1.55, "below_conduction_band_eV": 2.14}, {"charges": "+2/+1", "above_valence_band_eV": 1.84, "below_conduction_band_eV": 1.85}, {"charges": "+1/-1", "above_valence_band_eV": 2.38, "below_conduction_band_eV": 1.32}]}, "structure": {"cell": {"a": 10.158}, "sites": [["In", "8a", 0, 0, 0], ["In", "24d", 0.2839, 0, 0.25], ["O", "48e", 0.0954, 0.1402, 0.6321]], "relaxed_in": "r²SCAN", "starting_structure": "a measured one from the Crystallography Open Database"}, "ground_state": {"method": "r²SCAN", "program": "our DFT code", "energy_above_hull_meV_per_atom": 0, "magnetic_order": "none"}, "notes_on_the_results": {"notes": ["Charges from +3 to −1 were calculated, in a supercell of 80 atoms whose images lie 10.2 Å apart. There, at one mean-value k-point, away from Γ, VASP relaxed 59 defect structures with PBEsol, and then, with r²SCAN, the best at each charge that the defect held. A relaxation stops, often at its first step in the second functional, once it is predicted to gain under 4 meV more in the first or 8 meV in the second, and that gain is counted. One that runs out of steps may have up to 50 meV left. The size correction (after Kumagai and Oba) uses a static permittivity of 10.5. Each of two sites of In had its own search through the charges. The numbers here are for the site In2, on which the defect costs least in r²SCAN, to within 0.05 eV, at a charge of 0.", "VASP then relaxed the perfect cell and six of the defect's structures in DD-RSH-CAM, on the same lattice. The perfect cell's atoms moved by up to 0.02 Å, which gained 0.05 eV, and the defect's structures were given the same moves beforehand. The valence-band top is the perfect cell's highest level, moved by r²SCAN's step from its k-point to the true top. The gap of 3.70 eV is DD-RSH-CAM's by our DFT code on r²SCAN's structure, plus the 0.01 eV by which relaxing widened it at the cell's k-point. DD-RSH-CAM's share of exact exchange falls from 100% at short range to 23% at long range, which is the inverse of the crystal's electronic permittivity, and is half way between at 0.3 Å.", "With r²SCAN, VASP also relaxed the states that are stable or nearly so in a larger supercell, of 160 atoms whose images lie 14.4 Å apart, and corrected them likewise. That changed their energies by +0.01 eV at +3, −0.03 eV at +2, +0.05 eV at +1, +0.12 eV at 0 and +0.04 eV at −1. DD-RSH-CAM wasn't run in that cell, and its energies at those charges are given the same changes.", "As the Fermi level rises through the gap, the defect's charge goes from +3 to +2, then +1, then −1. (+3/+2) lies 1.55 eV above the valence-band top and 2.14 eV below the conduction-band bottom. (+2/+1) lies 1.84 eV above the valence-band top and 1.85 eV below the conduction-band bottom. (+1/−1) lies 2.38 eV above the valence-band top and 1.32 eV below the conduction-band bottom. It takes more than one electron at once (negative U), and there the charge 0 lies 0.17 eV higher.", "Counting from the valence-band top, the study from r²SCAN's energies, in HSE06's gap of 2.6 eV, has (+3/+2) at 0.45 eV; (+2/+1) at 0.87 eV; (+1/0) at 1.35 eV; (0/−1) at 1.37 eV. That puts (+3/+2) 2.15 eV, (+2/+1) 1.73 eV, (+1/0) 1.24 eV and (0/−1) 1.23 eV below HSE06's conduction-band bottom. That study's energy at a charge of 0 isn't plain r²SCAN's, whose self-interaction tends to spread a carrier. The trapped hole's energy is taken from its orbital, as calculated in the same structure without that carrier.", "At a charge of −1, it has 3 O at 1.60 to 1.68 Å, where In had 6 O at 2.14 to 2.21 Å (of which 3 O are now 2.95 to 3.30 Å away), and lies 0.9 Å off the site. At a charge of +1, it has 4 O at 1.62 to 1.76 Å, where In had 6 O at 2.14 to 2.21 Å (of which 2 O are now 2.47 to 2.89 Å away), and lies 0.6 Å off the site, and one O atom has moved 1.5 Å towards the defect's site, and two O have formed a bond of 1.45 Å. At a charge of +2, with one unpaired electron and 66% of the atoms' spin on one O, it has 4 O at 1.62 to 1.77 Å, where In had 6 O at 2.14 to 2.21 Å (of which 2 O are now 2.62 to 3.09 Å away), and lies 0.9 Å off the site, and one O atom has moved 1.9 Å towards the defect's site, and two O have formed a bond of 1.32 Å. At a charge of +3, it has 4 O at 1.60 to 1.82 Å, where In had 6 O at 2.14 to 2.21 Å (of which 2 O are now 2.70 Å away), and lies 0.9 Å off the site, and one O atom has moved 2.0 Å towards the defect's site, and two O have formed a bond of 1.41 Å.", "The defect's own relaxation in DD-RSH-CAM gained 0.18 eV at +3, 0.27 eV at +2, 0.13 eV at +1, 0.11 eV at 0 and 0.11 eV at −1. With self-interaction taken out, the study in r²SCAN traps a hole 1.37 eV from the valence-band top, at a charge of 0. Methods can differ by half an eV or more on such a carrier, even on one structure.", "The following capture's numbers are only for information, and aren't settled, since one of its two states isn't counted as stable. At a charge of 0 the defect can capture an electron from the conduction-band bottom, which frees 1.49 eV. The atoms then move, by 3.1 amu^½ Å in mass-weighted distance, and give 1.22 eV to phonons, so the emission peaks at 0.27 eV. Of that relaxation, 0.26 eV is the correction for the cell's size, mostly for the ions' polarisation beyond it. The motion and its forces are only those within the cell. By the forces that set off that motion, the phonons' mean energy is 48 meV, and so the Huang–Rhys factor is 26. That makes the band 0.57 eV wide at half its height in the cold, and 0.67 eV at 300 K. The two states' parabolas cross 0.01 eV up, which is the classical barrier to capture without light. Any error in DD-RSH-CAM's gap passes into these energies. This capture is at the level (0/−1), 2.21 eV above the valence-band top and 1.49 eV below the conduction-band bottom. That isn't among the levels above, since the state at a charge of 0 misses being stable by 0.17 eV where it comes nearest. In that state, with one unpaired electron and 84% of the atoms' spin on one O, it has 3 O at 1.58 to 1.67 Å, where In had 6 O at 2.14 to 2.21 Å (of which 3 O are now 2.93 to 3.25 Å away), and lies 0.9 Å off the site.", "The levels on the other site are only for information, and are from r²SCAN's energies in the first supercell, counted from HSE06's valence-band top. On In1 it costs 0.33 eV more in mid-gap, and has (+3/+2) at 0.41 eV; (+2/+1) at 1.08 eV; (+1/0) at 1.19 eV; (0/−1) at 1.32 eV.", "This Be has no valence electron left to give once the defect's charge is −1, so at +1 and +3 the further holes are on the host's atoms. Only the nearest neighbours are listed, so longer bonds may be left out. An element's sites are numbered in the order in which the structure lists them.", "In the study in r²SCAN, the last hole at a charge of +3 is bound hardly more deeply, if at all, than one that traps itself in the perfect crystal, which gains 0.34 eV with its self-interaction avoided. So it may belong or pass to the host, and that charge may not be stable. In our tests on nine oxides of Zn, Cd or main-group metals, DD-RSH-CAM's gap was always wider than the measured one, by 0.7 eV on average. So this gap may be too wide, and levels may lie nearer one edge or both than is given.", "The functionals r²SCAN, HSE06 and DD-RSH-CAM agree that this defect can turn positive (a donor level) or negative (an acceptor level), but not on its charges: in r²SCAN it is stable at a charge of +3, +2, +1, 0 and −1; in HSE06 and DD-RSH-CAM at +3, +2, +1 and −1. A level counts here however deep it is, and needn't dope the crystal. Of the levels that can be compared, (+3/+2) differs most: r²SCAN, HSE06 and DD-RSH-CAM put it 17%, 28% and 42% of the way up their gaps, and differ by 25% of the gap. These results aren't independent: each hybrid starts from r²SCAN's structures and spins and tries no other charge, and r²SCAN takes HSE06's band edges.", "Across a series of dopants on In's site in this crystal, r²SCAN and HSE06 mostly agree on the trend of the levels that both give as values. Among 13 dopants, 40 pairs of those levels have the same charges and lie at least 5% of the gap apart in some functional, and both put 38 of these pairs in the same order. That leaves out any level that one of them doesn't settle, on which they may agree less. On whether a dopant can turn positive, negative, both or neither anywhere in the gap, they agree for 12 of the 14 whose stable charges both give. DD-RSH-CAM has too few of those levels to be compared."]}, "run_times": {"this_property": ["Our DFT code, r²SCAN DFPT permittivity and Born charges with their ground state (40 atoms, 3×3×3 k-mesh, further k-points of its own for the field's response): 66 s on 16 vCPUs (AMD EPYC).", "Our DFT code, RPA@r²SCAN dielectric matrix at one q-point with its ground state (40 atoms, 1 k-point, 2,186 empty bands, 100 eV screening cutoff): 75 s on 16 vCPUs (AMD EPYC).", "Our DFT code, DD-RSH-CAM single point (40 atoms, 3×3×3 k-mesh): 2.2 min on 16 vCPUs (AMD EPYC).", "Our DFT code, DD-RSH-CAM's screened stand-in single point with band energies (40 atoms, 3×3×3 k-mesh, bands at 4 k-points): 3.5 min on 32 vCPUs (AMD EPYC).", "Our DFT code, r²SCAN single point (40 atoms, 3×3×3 k-mesh): 7 s on 4 vCPUs (AMD EPYC).", "Our DFT code, HSE06 single point with band energies (40 atoms, 3×3×3 k-mesh, bands at 4 k-points): 1.7 min on 32 vCPUs (AMD EPYC).", "Our DFT code, r²SCAN single point with band energies (40 atoms, 32 k-points, bands at 4 k-points): 18 s on 4 vCPUs (AMD EPYC).", "Our DFT code, r²SCAN DFPT Γ-point phonons, permittivity and Born charges with their ground state (40 atoms, 3×3×3 k-mesh, further k-points of its own for the field's response): 2.6 min on 16 vCPUs (AMD EPYC).", "pydefect, finite-size charge corrections, 94 runs: 2 to 5 s each on 4 vCPUs, summing to 4.3 min.", "Its runs, timed or not, include those on the perfect crystal, and the semilocal search for the defect's structures."]}}